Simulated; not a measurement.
{"formula": "PdAuAl2", "space_group": "P4/mmm", "property": "Bader charges", "method": {"name": "r²SCAN, with Bader's analysis of the density", "program": "our DFT code", "known_error": "In our tests on over 100 crystals, our DFT code's and VASP's mean charges of an element differed by 0.01 e in the median, and by about 0.3 e at most, in perchlorates, where our DFT code's match a calculation with all the electrons."}, "notes": ["A Bader charge is not an oxidation state: in a salt it's usually smaller, and in an alloy it also counts how the atoms share the space.", "Our own script averages the atoms' charges, and gives any maximum of the density on a bond between two like atoms of a non-metal or metalloid to those atoms.", "Electrons between the atoms, as in an electride, count as an atom's unless the density has a maximum there.", "The values leave out spin–orbit coupling."], "values": {"mean_charges_e": {"Pd": -1.81, "Au": -1.81, "Al": 1.81}, "mean_basin_volumes_Å3": {"Pd": 22.0, "Au": 24.5, "Al": 6.9}}, "structure": {"cell": {"a": 3.112, "c": 6.22}, "sites": [["Pd", "1a", 0, 0, 0], ["Au", "1b", 0, 0, 0.5], ["Al", "2h", 0.5, 0.5, 0.2368]], "relaxed_in": "r²SCAN", "starting_structure": "a calculated one from the Alexandria database"}, "ground_state": {"method": "r²SCAN", "program": "our DFT code", "energy_above_hull_meV_per_atom": 75, "magnetic_order": "none"}, "run_times": {"this_property": ["Our DFT code, r²SCAN single point with Bader charges (4 atoms, 3,388 k-points): 19 s on 4 vCPUs (AMD EPYC)."]}}